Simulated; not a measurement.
{"formula": "NaBH4", "space_group": "P4_2/nmc", "property": "point defect", "of": {"defect": "interstitial H"}, "method": {"name": "r²SCAN supercell at one k-point, searched from several starting structures in PBEsol, corrected for its size, and set against HSE06's band edges", "program": "VASP 6.6.1, with our DFT code for the band edges and the permittivity, and pydefect 0.10.1 for the correction"}, "notes": ["Charges from +1 to −1 were calculated, in a supercell of 96 atoms whose images lie 10.4 Å apart. There, at one mean-value k-point, away from Γ, VASP relaxed eleven defect structures with PBEsol, and then, with r²SCAN, the best at each charge that the defect held. A relaxation stops, often at its first step in the second functional, once it is predicted to gain under 4 meV more in the first or 8 meV in the second, and that gain is counted. One that runs out of steps may have up to 50 meV left. The size correction (after Kumagai and Oba) uses a static permittivity of 4.9 to 7.6 by axis.", "Only its likeliest places were calculated, so a lower one may have been missed. Only the nearest neighbours are listed, so longer bonds may be left out.", "The remaining notes are on the crystal's structure and ground state.", "The gap in r²SCAN is typically 20 to 30% too narrow, by our tests."], "caution": "Some of these results are doubtful; see the notes after them.", "structure": {"origin_choice": 2, "cell": {"a": 4.294, "c": 5.803}, "sites": [["Na", "2a", 0.75, 0.25, 0.75], ["B", "2b", 0.75, 0.25, 0.25], ["H", "8g", 0.25, 0.5175, 0.6295]], "relaxed_in": "r²SCAN", "starting_structure": "a calculated one from the Materials Project"}, "values": {"stable_charges": null, "transition_levels": null, "formation_energy_with_fermi_level_at_valence_band_top_eV": null, "formation_energy_with_fermi_level_in_mid_gap_eV": null}, "ground_state": {"method": "r²SCAN", "program": "our DFT code", "energy_above_hull_meV_per_atom": 0, "magnetic_order": "none"}, "notes_on_the_results": {"notes": ["The band edges are HSE06's, by our DFT code, 7.6 eV apart. Aligned by the mean electrostatic potential, HSE06's valence-band top lies 0.55 eV below r²SCAN's, and its conduction-band bottom 0.25 eV above r²SCAN's, whose gap is 6.82 eV with the supercell's settings. Unless it is said below, a deep level stays put while those edges move, so its depth changes by that edge's shift.", "The defect's levels aren't settled, since at a charge of −1 the whole cell rearranged. Started from the same rearrangement, the perfect supercell gains nothing that matters in PBEsol, so the rearrangement is the defect's own, and reaches too far for this cell.", "The study goes on without counting those runs of the defect, so none of the numbers below is settled. As the Fermi level rises through the gap, the defect's charge goes from +1 to −1. (+1/−1) lies 4.19 eV above the valence-band top and 3.43 eV below the conduction-band bottom. It takes more than one electron at once (negative U), and there the charge 0 lies 0.18 eV higher. A missing state could only deepen the donor level.", "At a charge of −1, it has 1 B at 1.23 Å, and one H atom has moved 1.0 Å away from it. At a charge of +1, it has 1 H at 0.89 Å.", "Formation energy, not settled: 2.44 eV with the Fermi level in mid-gap (−1.37 eV at the valence-band top and −0.61 eV at the conduction-band bottom), with a chemical potential, counted from the element at 0 K, of −0.48 eV for H, in equilibrium with solid NaH from the Materials Project and solid Na₂B₁₂H₁₂ from the Materials Project. By these energies the crystal can't form from H₂ at 1000 K and 1 bar (−0.71 eV for H), so the growth that needs the least of that gas is taken, whether or not it is the best. Where the energy is below zero, the defect would form until it had moved the Fermi level. From H₂ gas at 1000 K and 1 bar, whatever else that would form, H⁺ costs −1.14 eV with the Fermi level at the valence-band top.", "At a charge of −1 the defect can capture a hole from the valence-band top, which frees 4.01 eV. Its luminescence isn't settled, since its levels aren't, so these numbers are only for information. The atoms then rearrange, by 6.6 amu^½ Å in mass-weighted distance, and give 1.93 eV to phonons, so the emission peaks at 2.07 eV. Of that relaxation, 0.38 eV is the correction for the cell's size, mostly for the ions' polarisation beyond it. The motion and its forces are only those within the cell. An atom moves by 1.5 Å or more, so that distance is too long if a like site lies nearer. By the forces that set off that motion, the phonons' mean energy is 54 meV, and so the Huang–Rhys factor is 36. That makes the band 0.76 eV wide at half its height in the cold, and 0.86 eV at 300 K. The two states' parabolas cross 0.56 eV up, which is the classical barrier to capture without light. Any error in HSE06's gap passes into these energies. This capture is at the level (0/−1), 4.01 eV above the valence-band top and 3.61 eV below the conduction-band bottom. That isn't among the levels above, since the state at a charge of 0 misses being stable by 0.18 eV where it comes nearest. In that state, with one unpaired electron and 85% of the atoms' spin on one B and one H, it has 1 H at 1.04 Å.", "At a charge of −1 at least one starting structure didn't settle, or rearranged the whole cell, and is left out.", "These further numbers aren't settled. Another state at a charge of −1 isn't counted, since the whole cell rearranged. If it is counted, then by r²SCAN's own states, at +1, 0 and −1, (+1/−1) lies 3.58 eV below the conduction-band bottom.", "The remaining notes are on the crystal's structure and ground state.", "The crystal's relaxation began in space group P-42_1c with 12 atoms in the primitive cell, and ended within 0.03 Å of the higher symmetry of space group P4_2/nmc."], "on_the_method": {"known_error": "This sort of defect wasn't checked systematically, but donors' levels deeper than 0.1 eV were 0.4 eV from measured ones on average, and anion vacancies' 0.6 eV; formation energies were 0.5 eV off for Schottky and Frenkel pairs, nearly all in halides, and a like calculation of neutral oxygen vacancies was 0.8 eV off."}}, "run_times": {"this_property": ["Our DFT code, r²SCAN single point, 2 runs (12 atoms): 4 s (96 k-points) and 6 s (360 k-points) on 4 vCPUs (Intel Xeon).", "Our DFT code, HSE06 single point with band energies (12 atoms, 54 k-points, bands at 4 k-points): 17 s on 16 vCPUs (AMD EPYC).", "Our DFT code, r²SCAN single point with band energies (12 atoms, 245 k-points, bands at 4 k-points): 5 s on 4 vCPUs (Intel Xeon).", "Our DFT code, r²SCAN DFPT Γ-point phonons, permittivity and Born charges with their ground state (12 atoms, 96 k-points, further k-points of its own for the field's response): 15 s on 16 vCPUs (AMD EPYC).", "pydefect, finite-size charge corrections, 14 runs: 2 to 4 s each on 4 vCPUs (AMD EPYC), summing to 36 s.", "Its runs, timed or not, include those on the perfect crystal, and any on an element, but not those behind its hull of competing phases."]}}